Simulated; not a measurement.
{"material": "amorphous SiO₂/largely crystalline HfO₂ with an oxide layer of 75% Ta and 25% Pm", "family": "dipole layers between amorphous silica and largely crystalline hafnia", "design": {"dopant": "Pm", "codopant": "Ta", "share": 75}, "added_cations_1e14_per_cm2": {"Pm": 1.81, "Ta": 5.44}, "method": "Learned potentials made this structure. NEP89 quenched the two films, and PET-MAD relaxed them, and then, with every mass set to 25 u, melted the middle of the stack at 5000 K, held it at 3200 K for 4.5 ps, cooled it to 1400 K in 9 ps and then to 100 K, and relaxed it. r²SCAN in our DFT code at 500 eV (PAW, Γ point, dipole correction) then relaxed it for up to 12 steps, towards 0.12 eV/Å. Atoms tagged 0 stayed where the potentials put them, and those tagged 2 moved as one body. The undoped stacks' and crystalline oxides' values were calculated beforehand in our DFT code, with the same PAW files. A threshold shift is the vacuum step of a blank, which is the same stack with a layer of HfO₂, less this stack's. The learned potential is poor for open 4f shells, so it melted La in place of Pm, and only the DFT relaxation tells the two apart. There Pm is trivalent, with its 4f electrons held in the core, so their levels are left out of the gap.", "check_against_measurements": "This method missed its check: for six elements, differences between mean shifts were 0.32 V off, where 0.25 was allowed and predicting no change gives 0.44. That supports a large change's direction, and not its size. The other quantities are unchecked. No measured shift was compared for Pm.", "limits": "There is no silicon channel, gate metal or fixed charge, and the layer was put at the interface by hand. The potentials have no explicit long-range electrostatics. PET-MAD's energies favour large dipoles more than r²SCAN's do, so it probably exaggerates differences between layers. The slab's free faces can set its gap. The melt's height is fixed by an assumed volume for each oxide, which the added thickness mostly repeats.", "note": "This is one small glass. Its step scatters from glass to glass by 0.6 to 1.2 V, depending on the layer, so only the mean of many is a prediction. A state's shares are as our DFT code divides it among the atoms, and another division would give other shares.", "caution": "Some of these results are doubtful; see the notes after them.", "zero_of_the_shifts": "The blank only adds HfO₂ to HfO₂, which should shift nothing, yet its vacuum step lies 0.26 ± 0.05 V from that of the stack with no layer, for an unknown cause. So the zero of these shifts is unsure by about that much, and those from the blank were mostly more negative than the measured ones. This layer's mean shift is negative from the blank and positive from the stack with no layer, so the calculation doesn't show which way it moves a threshold.", "threshold_shift_of_all_cells_V": {"mean": -0.23, "standard_error": 0.068, "cells": 128, "mean_from_the_stack_with_no_layer": 0.035}, "r2SCAN": {"vacuum_step_hafnia_less_silica_eV": -0.768, "slab_gap_eV": 3.854, "highest_filled_state_shares": {"O": 0.95, "Si": 0.0, "Hf": 0.04, "Ta": 0.0, "Pm": 0.0}, "lowest_empty_state_shares": {"O": 0.33, "Si": 0.0, "Hf": 0.05, "Ta": 0.62, "Pm": 0.0}, "threshold_shift_V": -0.825, "largest_force_left_eV_per_angstrom": 0.105, "dopants": {"Pm": {"effective_coordination_number": 6.57, "oxygen_bond_angstrom": 2.388, "share_of_its_oxygens_on_Si": 0.0, "share_of_its_oxygens_on_Hf": 0.92}, "Ta": {"effective_coordination_number": 4.79, "oxygen_bond_angstrom": 1.93, "share_of_its_oxygens_on_Si": 0.09, "share_of_its_oxygens_on_Hf": 0.52}}, "Si_O_Si_bridges": 47, "oxygens_on_one_Si": 2, "O_O_bonds": 0}, "structure_from_the_learned_potentials": {"cell_angstrom": [10.5, 10.5, 30.0], "elements": "O O O Si O O Si O O Si Si Si O O Si Si O Si O Si O Si Si Si O O Si O Si O O O Si Si O O Si O O Si O O Si O O O O O O O O O O Si O Si Si O O Si O O O O O O O O Si O O O O O O O Hf Hf Hf Hf Hf Hf O Hf O Hf O O O O Hf O Hf O O O Hf O O Hf O O O O O O Hf Hf O O O O Hf Hf O O O O O O O O O O Hf O O O O O Hf Hf Hf Hf O Hf O Hf O O O O O Hf O O Ta O O Ta O O Ta O O Ta O O Ta Ta O O Pm O Pm O O O O O", "tags": "10010000100000111011110111110010001010000100001011110011000110000111010121122221211111121222112222112211111121212121211121222121221122221212122111111111111111111111111111", "positions_angstrom": [[1.415, 10.343, 13.032], [1.394, 6.51, 7.582], [8.62, 4.161, 5.325], [0.53, 6.627, 11.102], [8.257, 10.079, 8.865], [5.277, 7.773, 5.797], [3.845, 8.242, 6.365], [9.301, 0.424, 6.763], [5.02, 8.389, 10.288], [4.896, 7.31, 9.075], [1.675, 0.043, 8.951], [8.517, 4.153, 8.453], [9.757, 8.275, 7.496], [2.667, 0.768, 7.914], [8.434, 10.073, 10.499], [7.048, 2.344, 11.203], [5.7, 2.366, 12.12], [6.628, 7.547, 6.651], [4.31, 5.954, 9.752], [2.996, 0.327, 13.059], [4.046, 2.183, 10.068], [7.426, 7.739, 12.307], [4.367, 3.67, 6.368], [4.614, 8.339, 11.868], [9.942, 10.16, 11.085], [9.914, 5.648, 11.795], [8.443, 5.058, 11.369], [0.876, 8.059, 11.831], [2.022, 5.938, 6.2], [6.277, 7.185, 8.218], [7.893, 8.641, 11.05], [3.202, 4.806, 6.233], [3.911, 0.792, 6.903], [8.727, 9.536, 7.414], [6.535, 2.658, 9.679], [3.847, 7.892, 7.969], [0.878, 9.684, 11.618], [3.892, 2.138, 5.945], [4.679, 3.568, 7.957], [0.535, 7.675, 8.303], [0.061, 2.708, 6.494], [8.053, 3.514, 11.782], [7.195, 4.681, 5.995], [7.486, 8.92, 6.583], [1.434, 8.998, 8.547], [0.747, 5.16, 5.483], [8.306, 7.997, 13.642], [3.81, 9.864, 6.122], [10.45, 7.062, 9.667], [7.676, 0.853, 11.163], [5.962, 8.27, 12.755], [3.111, 1.811, 12.428], [7.202, 4.192, 7.533], [10.064, 4.243, 6.145], [7.384, 6.156, 11.94], [3.474, 5.707, 11.14], [5.148, 2.332, 8.886], [7.341, 6.294, 5.934], [0.371, 0.977, 8.749], [4.177, 2.682, 11.61], [1.937, 10.36, 10.544], [2.702, 7.331, 5.61], [9.688, 4.899, 7.596], [8.979, 2.593, 8.57], [5.714, 4.137, 5.517], [1.874, 5.748, 10.928], [3.88, 4.268, 11.74], [8.329, 5.017, 9.772], [9.943, 1.676, 7.618], [3.813, 6.951, 12.13], [5.21, 1.019, 7.899], [3.832, 9.664, 12.294], [10.003, 0.828, 24.675], [1.162, 1.608, 18.737], [2.806, 1.771, 20.669], [1.254, 3.221, 22.659], [3.006, 4.638, 23.14], [1.254, 1.975, 24.247], [8.26, 7.22, 24.25], [1.506, 2.931, 17.131], [6.506, 4.639, 23.14], [8.297, 3.022, 20.58], [9.165, 8.954, 16.28], [8.101, 8.053, 20.481], [7.933, 6.768, 18.844], [6.662, 0.33, 19.342], [6.471, 9.601, 21.046], [8.265, 8.469, 22.668], [4.646, 3.881, 19.137], [1.255, 5.748, 22.86], [10.006, 9.884, 23.153], [1.257, 8.47, 22.667], [1.157, 3.004, 20.586], [10.259, 9.712, 21.014], [10.01, 8.516, 24.629], [3.005, 8.518, 24.623], [8.255, 1.973, 24.245], [3.003, 3.271, 24.615], [6.562, 4.348, 20.987], [6.507, 5.447, 19.255], [10.004, 3.269, 24.62], [4.754, 0.5, 22.856], [2.923, 9.637, 20.963], [1.028, 9.439, 18.776], [10.015, 1.8, 20.728], [2.991, 4.302, 21.059], [4.705, 8.291, 20.472], [1.239, 8.218, 20.568], [4.757, 5.752, 22.852], [3.138, 6.988, 20.83], [6.503, 3.27, 24.611], [6.578, 1.808, 20.808], [3.003, 9.886, 23.149], [4.688, 2.593, 20.709], [3.01, 6.076, 24.668], [10.001, 4.323, 20.969], [8.257, 0.496, 22.861], [9.972, 7.208, 20.501], [1.608, 6.856, 18.917], [4.991, 2.786, 15.353], [3.005, 0.83, 24.671], [3.354, 7.356, 16.476], [1.253, 0.498, 22.862], [4.752, 3.226, 22.656], [6.505, 9.887, 23.148], [6.194, 4.602, 17.188], [6.507, 6.076, 24.667], [4.712, 0.781, 19.572], [8.261, 3.221, 22.659], [8.258, 5.749, 22.856], [9.956, 0.334, 19.296], [3.079, 5.499, 19.439], [4.754, 1.976, 24.241], [4.758, 7.222, 24.246], [10.006, 6.074, 24.672], [10.007, 4.636, 23.144], [1.505, 4.188, 18.965], [1.257, 7.221, 24.251], [3.428, 8.802, 18.662], [6.508, 8.518, 24.62], [6.301, 6.999, 20.736], [4.756, 8.474, 22.664], [6.503, 0.829, 24.669], [2.846, 0.321, 19.121], [6.424, 8.104, 16.027], [3.055, 4.349, 16.914], [0.018, 0.196, 15.607], [1.027, 1.775, 15.494], [3.638, 0.454, 14.517], [4.974, 8.11, 17.274], [6.597, 0.205, 15.171], [10.21, 3.786, 16.977], [7.857, 9.147, 15.097], [8.358, 9.58, 19.185], [9.682, 0.815, 17.134], [4.967, 0.873, 15.803], [6.006, 1.676, 17.448], [8.264, 1.604, 18.984], [4.703, 3.46, 17.11], [1.756, 8.043, 17.234], [3.4, 1.754, 17.349], [5.907, 8.912, 18.746], [8.153, 2.773, 16.932], [8.111, 4.14, 18.89], [10.004, 5.709, 18.507], [0.483, 6.922, 16.663], [1.42, 9.492, 16.028], [4.462, 9.839, 16.725], [4.77, 6.536, 18.643], [9.107, 0.103, 14.354]]}, "structure_after_r2SCAN": {"cell_angstrom": [10.5, 10.5, 30.0], "elements": "O O O Si O O Si O O Si Si Si O O Si Si O Si O Si O Si Si Si O O Si O Si O O O Si Si O O Si O O Si O O Si O O O O O O O O O O Si O Si Si O O Si O O O O O O O O Si O O O O O O O Hf Hf Hf Hf Hf Hf O Hf O Hf O O O O Hf O Hf O O O Hf O O Hf O O O O O O Hf Hf O O O O Hf Hf O O O O O O O O O O Hf O O O O O Hf Hf Hf Hf O Hf O Hf O O O O O Hf O O Ta O O Ta O O Ta O O Ta O O Ta Ta O O Pm O Pm O O O O O", "tags": "10010000100000111011110111110010001010000100001011110011000110000111010121122221211111121222112222112211111121212121211121222121221122221212122111111111111111111111111111", "positions_angstrom": [[1.462, 10.314, 13.05], [1.394, 6.51, 7.582], [8.62, 4.161, 5.325], [0.546, 6.624, 11.103], [8.257, 10.079, 8.865], [5.277, 7.773, 5.797], [3.845, 8.242, 6.365], [9.301, 0.424, 6.763], [5.026, 8.375, 10.295], [4.896, 7.31, 9.075], [1.675, 0.043, 8.951], [8.517, 4.153, 8.453], [9.757, 8.275, 7.496], [2.667, 0.768, 7.914], [8.455, 10.058, 10.504], [7.064, 2.331, 11.191], [5.725, 2.356, 12.113], [6.628, 7.547, 6.651], [4.307, 5.948, 9.741], [3.049, 0.282, 13.117], [4.058, 2.163, 10.076], [7.454, 7.708, 12.311], [4.367, 3.67, 6.368], [4.639, 8.309, 11.881], [9.966, 10.148, 11.089], [9.919, 5.648, 11.786], [8.453, 5.049, 11.359], [0.9, 8.054, 11.825], [2.022, 5.938, 6.2], [6.277, 7.185, 8.218], [7.923, 8.626, 11.063], [3.202, 4.806, 6.233], [3.911, 0.792, 6.903], [8.727, 9.536, 7.414], [6.541, 2.655, 9.67], [3.847, 7.892, 7.969], [0.909, 9.684, 11.63], [3.892, 2.138, 5.945], [4.679, 3.568, 7.957], [0.535, 7.675, 8.303], [0.061, 2.708, 6.494], [8.078, 3.501, 11.761], [7.195, 4.681, 5.995], [7.486, 8.92, 6.583], [1.434, 8.998, 8.547], [0.747, 5.16, 5.483], [8.359, 7.881, 13.638], [3.81, 9.864, 6.122], [10.464, 7.054, 9.665], [7.696, 0.843, 11.152], [5.992, 8.234, 12.76], [3.167, 1.766, 12.481], [7.202, 4.192, 7.533], [10.064, 4.243, 6.145], [7.376, 6.134, 11.908], [3.485, 5.683, 11.136], [5.148, 2.332, 8.886], [7.341, 6.294, 5.934], [0.371, 0.977, 8.749], [4.194, 2.65, 11.624], [1.948, 10.363, 10.54], [2.702, 7.331, 5.61], [9.688, 4.899, 7.596], [8.979, 2.593, 8.57], [5.714, 4.137, 5.517], [1.884, 5.738, 10.925], [3.879, 4.237, 11.728], [8.331, 5.02, 9.763], [9.943, 1.676, 7.618], [3.843, 6.916, 12.13], [5.21, 1.019, 7.899], [3.858, 9.634, 12.299], [10.184, 0.617, 24.823], [1.317, 1.408, 18.874], [2.971, 1.56, 20.814], [1.435, 3.01, 22.807], [3.187, 4.427, 23.288], [1.434, 1.765, 24.395], [8.44, 7.009, 24.398], [1.648, 2.754, 17.286], [6.687, 4.428, 23.287], [8.466, 2.816, 20.747], [9.24, 8.796, 16.341], [8.303, 7.86, 20.624], [8.164, 6.561, 19.009], [6.819, 0.132, 19.476], [6.641, 9.4, 21.174], [8.446, 8.259, 22.815], [4.831, 3.663, 19.272], [1.436, 5.538, 23.008], [10.187, 9.674, 23.301], [1.438, 8.259, 22.814], [1.326, 2.797, 20.741], [10.417, 9.498, 21.155], [10.19, 8.306, 24.777], [3.186, 8.308, 24.771], [8.436, 1.762, 24.393], [3.184, 3.06, 24.763], [6.744, 4.16, 21.127], [6.707, 5.274, 19.4], [10.185, 3.058, 24.768], [4.935, 0.289, 23.004], [3.11, 9.433, 21.1], [1.179, 9.234, 18.932], [10.186, 1.591, 20.882], [3.182, 4.094, 21.197], [4.883, 8.095, 20.608], [1.422, 8.005, 20.722], [4.938, 5.542, 23.0], [3.349, 6.779, 20.959], [6.684, 3.059, 24.759], [6.74, 1.607, 20.953], [3.184, 9.676, 23.297], [4.851, 2.396, 20.858], [3.191, 5.865, 24.816], [10.185, 4.12, 21.113], [8.438, 0.286, 23.008], [10.167, 6.995, 20.661], [1.78, 6.645, 19.091], [5.083, 2.612, 15.461], [3.186, 0.619, 24.819], [3.442, 7.172, 16.63], [1.434, 0.287, 23.01], [4.933, 3.016, 22.804], [6.685, 9.677, 23.296], [6.425, 4.317, 17.334], [6.688, 5.866, 24.815], [4.88, 0.611, 19.676], [8.442, 3.01, 22.806], [8.438, 5.539, 23.004], [10.115, 0.135, 19.448], [3.267, 5.288, 19.565], [4.934, 1.765, 24.389], [4.939, 7.012, 24.394], [10.186, 5.864, 24.82], [10.187, 4.425, 23.292], [1.673, 3.993, 19.124], [1.438, 7.01, 24.399], [3.579, 8.62, 18.781], [6.689, 8.308, 24.768], [6.488, 6.812, 20.855], [4.937, 8.264, 22.812], [6.683, 0.619, 24.817], [3.018, 0.14, 19.26], [6.529, 7.931, 16.111], [3.229, 4.154, 17.09], [0.098, 0.032, 15.743], [1.148, 1.593, 15.656], [3.706, 0.349, 14.571], [5.092, 7.928, 17.382], [6.655, 0.003, 15.146], [10.373, 3.632, 17.176], [7.943, 8.986, 15.144], [8.523, 9.385, 19.328], [9.779, 0.66, 17.271], [5.078, 0.686, 15.863], [6.192, 1.451, 17.49], [8.42, 1.417, 19.15], [4.872, 3.238, 17.235], [1.847, 7.857, 17.407], [3.565, 1.566, 17.485], [6.046, 8.732, 18.849], [8.322, 2.647, 17.218], [8.329, 3.967, 19.074], [10.21, 5.479, 18.752], [0.521, 6.748, 16.928], [1.482, 9.306, 16.192], [4.584, 9.646, 16.779], [4.954, 6.325, 18.747], [9.216, -0.047, 14.452]]}, "notes_on_the_results": {"known_limit": "Where our DFT code holds a lanthanide's 4f shell in the core, it uses pslibrary's PAW files with an added f projector. That projector was set by agreement with VASP, so a repeat in VASP isn't wholly independent. "}, "run_times": ["melt and quench of 2 cells with the learned potential PET-MAD, 64 runs (170 atoms): 2,063 to 6,745 s each on 4 vCPUs (AMD EPYC, Intel Xeon).", "r²SCAN relaxation in our DFT code, 128 runs (170 atoms): 132 to 729 s each on 16 vCPUs (AMD EPYC, Intel Xeon).", "HSE06 single point in our DFT code, 4 runs (170 atoms): 686 to 1,830 s each on 16 vCPUs (AMD EPYC, Intel Xeon)."]}